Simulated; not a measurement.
{"formula": "Sr3Al2Ge3", "space_group": "Cmcm", "property": "plasma frequency and Fermi velocity", "method": {"name": "r²SCAN", "program": "The DFT code and BoltzTraP2 26.3.1", "known_error": "In our tests on 28 metals, its plasma frequencies missed the measured ones by 13% in the median and were mostly too high, most of all in the magnets Fe and FeSn, at 1.7 and 2.6 times the measured."}, "notes": ["BoltzTraP2 interpolated the bands from 672 irreducible k-points. The sums over the Fermi surface are at 300 K, without spin–orbit coupling. The plasma frequency is Drude's, unscreened. All electrons are taken to have one mean free path λ, which isn't calculated. Correlations that make electrons heavier are left out."], "caution": "Some of these results are doubtful; see the notes after them.", "values": {"plasma_frequency_eV": 1.01, "rms_fermi_velocity_1e5_m_per_s": 3.36, "resistivity_times_mean_free_path_1e-16_ohm_m2": 172, "lowest_plasma_frequency_eV": 0.76, "highest_plasma_frequency_eV": 1.37, "resistivity_times_mean_free_path_along_best_axis_1e-16_ohm_m2": 99.0, "resistivity_times_mean_free_path_along_worst_axis_1e-16_ohm_m2": 301}, "structure": {"cell": {"a": 4.446, "b": 12.381, "c": 15}, "sites": [["Sr", "4c", 0, 0.1568, 0.25], ["Sr", "8f", 0, 0.4317, 0.108], ["Al", "8f", 0, 0.2626, 0.5924], ["Ge", "4c", 0, 0.8433, 0.25], ["Ge", "8f", 0, 0.1402, 0.0482]], "relaxed_in": "r²SCAN", "starting_structure": "a calculated one from the Alexandria database"}, "ground_state": {"method": "r²SCAN", "program": "dft", "energy_above_hull_meV_per_atom": 30, "magnetic_order": "none"}, "notes_on_the_results": {"notes": ["The plasma frequency is 1.37 eV along a, 0.79 along b and 0.76 along c, with a root mean square of 1.01. On their own k-mesh, these sums have 0.089 states per eV and atom at the Fermi level.", "The resistivity times λ is 99.0 × 10⁻¹⁶ Ω m² along a, 252 along b and 301 along c, with a harmonic mean of 172.", "In this method it has few carriers, whose number rests on a slight overlap of the bands, so these figures are only rough."]}, "run_times": {"this_property": ["r²SCAN single point with band energies, 7 runs (16 atoms, 180 k-points): from 14 s (bands at 50 k-points) to 43 s (bands at 672 k-points) on 16 vCPUs (AMD EPYC), summing to 2.9 min.", "BoltzTraP2, band interpolation and Boltzmann transport, 4 runs (16 atoms, 7 bands): from 2 s (50 irreducible k-points) to 3 s (672 irreducible k-points) on 4 vCPUs (Intel Xeon), summing to 9 s.", "Together these used 48 vCPU-minutes."]}}